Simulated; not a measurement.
{"formula": "Ni5Pt", "space_group": "Cmmm", "property": "optical response and colour of a metal", "method": {"name": "r²SCAN", "program": "dft", "known_error": "In our tests on 21 metals, its reflectance near 633 nm missed the measured one by 4 percentage points in the median, but by 19 to 28 in copper, TiN and AuAl₂, and in an earlier test by 38 in VN."}, "notes": ["The spectrum is that of independent particles, without local fields or spin–orbit coupling. The free electrons' damping isn't calculated, but taken as 0.1 eV. The transitions between bands are smeared by 0.1 eV, and their lifetimes, which would smooth peaks and dips, are left out.", "A reflectance is a flat surface's at normal incidence, and the colour is that of its mirror reflection in daylight. They and ε are means over polarisations. The film is free-standing and has that mean ε, and the sunlight is AM1.5G. The sphere is far smaller than the wavelength, and a value for a range is a mean over photon energy.", "These are the figures of the magnetic order that is given, and can change much with that order. The plasma energy and colour can be far off if the moments are false.", "The lowest plasmon is taken as the first energy at which ε₁ rises through zero with an ε₂ under 2, or under 5 if that zero is sharp.", "The remaining notes are on the crystal's structure and ground state.", "r²SCAN can give a metal moments that are too large, or that the real one lacks, and can choose the wrong order."], "structure": {"cell": {"a": 3.586, "b": 10.672, "c": 3.585}, "sites": [["Ni", "2a", 0, 0, 0], ["Ni", "4i", 0, 0.3287, 0], ["Ni", "4j", 0, 0.1712, 0.5], ["Pt", "2c", 0.5, 0, 0.5]], "relaxed_in": "r²SCAN", "starting_structure": "a calculated one from the Alexandria database"}, "values": {"unscreened_plasma_energy_of_free_electrons_eV": 6.66, "least_unscreened_plasma_energy_over_polarisations_eV": 6.57, "polarisation_of_plasmon_and_onset": "none, as they are those of the mean ε", "lowest_plasmon_eV": null, "interband_onset_eV": null, "reflectance_percent": {"450 nm": 66, "550 nm": 70, "633 nm": 71, "650 nm": 71}, "permittivity_at_633_nm": {"ε1": -15, "ε2": 23}, "interband_ε2": {"0.5 eV": 52, "0.75 eV": 32, "1 eV": 33, "1.25 eV": 38, "1.5 eV": 33, "2 eV": 22, "3 eV": 11, "5 eV": 5.0}, "plasmonic_quality_−ε1/ε2_at_633_nm": 0.67, "colour_CIELAB": {"L*": 87, "a*": -2, "b*": 3, "C*": 3}, "sunlight_absorbed_by_an_opaque_piece_percent": 26, "daylight_through_a_10_nm_film_percent": 18, "width_of_hyperbolic_range_eV": 0.0, "absorption_of_a_small_sphere_in_water_um2_per_um3": {"400 to 700 nm": 13, "700 to 1350 nm": 3.3}, "mean_interband_ε2_from_800_to_2500_nm": 35}, "ground_state": {"method": "r²SCAN", "program": "dft", "energy_above_hull_meV_per_atom": 8, "magnetic_order": "ferromagnetic"}, "notes_on_the_results": {"notes": ["The free electrons' plasma energy is 6.66 eV (6.8 along a, 6.6 along b and 6.6 along c). The mean ε₁ first rises through zero at 9.67 eV, but with an ε₂ of 2.6 that is too damped to count as a plasmon. With such a loss a zero counts only if its width is under a fifth of its energy, and this one's width is more than that energy. The mean ε has no plasmon up to 24 eV.", "The mean ε₂ of the transitions between bands is already over 1 at 0.3 eV, the lowest energy that is looked at, so no onset is given.", "The absorption of a small sphere of it in water has no strong, clear peak between 0.5 and 5 eV, but rises to 101 μm² per μm³ by 5 eV. The sphere's plasmon needs ε₁ near −3.5 and a small ε₂."]}, "run_times": {"this_property": ["r²SCAN single point with independent-particle optics (6 atoms, 1,344 k-points, 53 empty bands, spin-polarised): 72 min on 4 vCPUs (AMD EPYC)."]}}